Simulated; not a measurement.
{"formula": "Sn2TeSe2", "space_group": "Immm", "property": "orbital make-up of the electronic states", "method": {"name": "r²SCAN+rVV10, with Löwdin's projections of the states", "program": "our DFT code", "known_error": "In our tests on 61 crystals, our DFT code and VASP agreed within 0.05 eV on a centre and 1 point on a share nine times in ten, but another choice of orbitals often changes a share by 10 to 60% of itself, and typically moves a centre by 0.1 eV, or by 0.3 for an early metal's d and 0.7 for a metal's p."}, "notes": ["Our DFT code projects the states on free atoms' orbitals, made orthogonal by Löwdin's method, and our own script averages over energy, so counts and shares are approximate.", "A shell's centre is the mean energy of the middle 80% of its filled states, over all its element's atoms, and its marks are the means around their 10% and 90% points. Its count includes its share of the bonds, so a formally empty shell has one too.", "Energies are from the Fermi level, and states are counted down to −17 eV. A shell may have gaps between its marks, so its centre is a mean and needn't be a level. Weight in a distant band can pull a mark far out, and the centre too.", "Densities of states are of both spins, and are converged to about 5%, except beside narrow peaks and in dips. Those at the Fermi level are averaged over about 0.1 eV, so beside a steep edge they take in its tail.", "The rest of the states lies in shells that aren't named, such as most elements' outer s, or in no orbital, as between the atoms.", "These states are calculated without spin–orbit coupling, which would split Se 4p, Sn 5p and Te 5p."], "structure": {"cell": {"a": 4.134, "b": 5.736, "c": 12.188}, "sites": [["Sn", "4i", 0, 0, 0.1773], ["Te", "2b", 0, 0.5, 0.5], ["Se", "4j", 0.5, 0, 0.3302]], "relaxed_in": "r²SCAN+rVV10", "starting_structure": "a calculated one from the Alexandria database"}, "values": {"filled_shells": {"Sn 5s": {"electrons_per_atom": 1.6, "centre_eV": -6.87, "lower_mark_eV": -11.2, "upper_mark_eV": -1.2}, "Sn 5p": {"electrons_per_atom": 2.0, "centre_eV": null, "lower_mark_eV": null, "upper_mark_eV": -1.7}, "Te 5s": {"electrons_per_atom": 1.8, "centre_eV": -11.02, "lower_mark_eV": -11.8, "upper_mark_eV": -6.5}, "Te 5p": {"electrons_per_atom": 4.3, "centre_eV": -2.26, "lower_mark_eV": -6.0, "upper_mark_eV": -0.8}, "Se 4p": {"electrons_per_atom": 4.4, "centre_eV": -3.14, "lower_mark_eV": -6.5, "upper_mark_eV": -1.1}}, "states_at_the_fermi_level_per_eV_per_atom": 0.35, "mean_states_per_eV_per_atom_in_ranges_from_the_fermi_level": {"−1.5 to 0 eV": 0.53, "−0.3 to 0 eV": 0.34, "0 to 0.3 eV": 0.35, "0 to 1.5 eV": 0.27}, "shares_at_the_fermi_level_percent": {"Se 4p": 37, "Sn 5s": 25, "Te 5p": 22, "Sn 5p": 12, "Te 5s": 1, "the rest": 3}, "states_at_the_fermi_level_per_eV_per_atom_of_its_element": {"Sn 5s": 0.22, "Sn 5p": 0.1, "Te 5s": 0.018, "Te 5p": 0.37, "Se 4p": 0.32}}, "ground_state": {"method": "r²SCAN+rVV10", "program": "our DFT code", "energy_above_hull_meV_per_atom": 79, "magnetic_order": "none"}, "notes_on_the_results": {"notes": ["Part of Sn 5p lies far down, among the s bands, which pull its lower mark down to −13.0 eV, and can pull its centre too, which comes out at −4.97 eV, so neither is given as a value.", "Within 1.5 eV of the Fermi level the density of states, per eV and atom and averaged over about 0.1 eV, is highest (1.00) at −1.10 eV. Within 1.5 eV of the Fermi level it is lowest (0.005) at +1.35 eV."]}, "run_times": {"this_property": ["Our DFT code, r²SCAN+rVV10 single point with density of states (5 atoms, 9×9×9 k-mesh, 17×17×17 k-mesh for the density of states): 30 s on 16 vCPUs (Intel Xeon)."]}}